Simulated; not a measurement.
{"material": "amorphous AlN", "defect": "Ge in place of Al", "method": "These results are calculated by density functional theory, in the hybrid HSE06 unless a key names another functional. The film is modelled by 6 periodic cells, with no surface, which were chosen from 12 for a low energy and a wide gap. First the learned potential PET-MAD-S 1.6 quenched them from the melt at about 100 K/ps, with springs to keep hot anions from pairing. r²SCAN then aged each by keeping whichever of over 100 local disturbances lowered it, and r²SCAN+rVV10 relaxed it to zero stress. Plain r²SCAN then relaxed its atoms once more. Each site is a random Al atom of a cell. The film only relaxes about the defect, and isn't melted or annealed with it, so an impurity that was there during growth may be bonded otherwise. Our plane-wave PAW DFT code relaxed each charge at fixed volume and spin, first in r²SCAN (500 eV) from distorted starts and from the neighbouring charges' structures, and then in HSE06 (450 eV) from the best of those, at the k-point (¼, ¼, ¼), with Γ too for the band edges. Spin–orbit coupling and zero-point motion are left out. Charged cells have Kumagai and Oba's correction, and vertical levels that of Gake et al., both in our own code, with the film's dielectric constants from perturbation theory in r²SCAN, at Γ in one to three of its cells.", "known_error": "In our tests, mostly on vacancies, H and main-group guests in oxides and nitrides, a site's thermodynamic level in HSE06 moved by 0.05 eV in VASP at the same structures (root mean square), by 0.2 in a cell four times as large, and by 0.2 with 60% more starts, which moved a mean of six sites by 0.1. Most hardly moved, and a few by 1 eV or more. Those starts moved HSE06's vertical levels by 0.4 eV, and formation energies in both HSE06 and r²SCAN by 0.2, apart from two sites in Si₃N₄. Where we compared them, HSE06's gaps of such cells lay from about 1.5 eV under measured ones (SiO₂ and AlN) to about 1 over (Nb₂O₅), so whether a level near an edge is in a real film's gap isn't settled.", "check_against_measurements": "We found no measured level of an identified defect in an amorphous nitride. In HSE06, eleven vertical levels in amorphous oxides were 0.9 eV from measured absorption, photoemission and detrapping energies (root mean square), which misses our bar of 0.6, though an absorption also has the attraction that these leave out. The error in a change was 1.2 eV, against 2.1 for predicting none. HSE06's thermodynamic levels in two silicate glasses failed against redox potentials in melts: under 80% of pairs were in order, and changes were worse than predicting none. A melt compensates each charge and these cells don't, and the errors follow the defect's charge, by about 1 eV for each unit.", "definitions": "A level is the Fermi level at which two relaxed charges are equal in energy, whatever barrier lies between them. A vertical level keeps the atoms of its first charge, and has no attraction between electron and hole. Each method's edges are its own highest filled and lowest empty levels of the same cell with nothing added. They can be tail states, and they and the film's own traps can lie on the miscoordinated atoms that a fast quench leaves. U is the level at which a charge gains an electron less that at which it loses one. It is given only at sites where every carrier is on or beside the defect, and the spin on the Ge changes in both steps with no bond between anions made or broken, so its mean needn't be the difference of the mean levels. A carrier counts as spread if under about half of it lies in a sphere of 15 atoms' volume. So small a cell can't hold a shallow, hydrogen-like state. A state with no unpaired electron is spin-restricted. Each method has its own state of each charge, which is the lowest that it found, except that one with a spread carrier has to be 0.7 eV lower to count, and one with a carrier trapped elsewhere 0.5 eV. Charges that weren't tried can be lower, as the film itself can trap further carriers. A bond is any contact within 0.45 Å of the covalent radii's sum that no third atom bridges at over 80°. Formation energies have the Fermi level at the method's own valence edge, and exchange atoms with Ge and fcc Al. They leave out what the glass itself gained, where undoing the defect shows a gain. If the Ge held all the change, its formal valence would be the charge plus 3. An atom's spin or share is that in its Voronoi cell.", "charges_tried": ["+1", "0", "−1"], "site": "1 of 6", "place_angstrom": [0.74, 9.64, 6.51], "bonds_of_the_Al_that_was_there_in_r2scan": "N at 1.82, N at 1.87, N at 1.88, N at 2.08 Å", "the_host_cells_atoms_by_number_of_bonds_in_r2scan": {"Al": {"3": 3, "4": 49, "5": 2}, "N": {"3": 2, "4": 51, "5": 1}}, "structure_before_relaxing_made_from_the_r2scan_host": {"lattice_angstrom": [[10.972, -0.127, -0.09], [-0.129, 10.337, -0.141], [-0.092, -0.14, 10.443]], "positions_angstrom": {"Al1": [5.47, 5.63, 4.34], "Al2": [7.01, 1.34, 4.86], "Al3": [6.74, 2.03, 1.72], "Al4": [10.19, 6.32, 4.29], "Al5": [3.84, 8.6, 9.27], "Al6": [10.75, 4.83, 9.37], "Al7": [0.8, 8.57, 9.4], "Al8": [9.38, 4.44, 1.67], "Al9": [1.65, 6.93, 5.14], "Al10": [2.84, 5.23, 2.66], "Al11": [7.05, 6.81, 0.55], "Al12": [7.99, 4.62, 7.83], "Al13": [0.64, 9.15, 3.95], "Al14": [5.4, 4.92, 1.94], "Al15": [9.89, 7.21, 7.39], "Al16": [7.62, 1.52, 7.86], "Al17": [5.3, 0.27, 7.46], "Al18": [8.82, 9.22, 3.79], "Al19": [3.38, 9.88, 4.87], "Al20": [5.1, 5.78, 8.97], "Al21": [0.51, 3.76, 3.93], "Al22": [2.85, 6.71, 0.05], "Al23": [0.71, 2.56, 0.64], "Al24": [5.67, 0.58, 10.02], "Al25": [2.01, 1.23, 3.03], "Al26": [10.78, 9.93, 0.9], "Al27": [3.81, 2.55, 0.87], "Al28": [4.61, 7.52, 6.63], "Al29": [10.83, 4.55, 6.49], "Al30": [7.0, 8.49, 8.48], "Al31": [8.34, 4.03, 4.35], "Al32": [1.98, 2.13, 6.27], "Al33": [9.34, 7.15, -0.18], "Al34": [4.79, 7.89, 2.25], "Al35": [5.08, 0.34, 2.57], "Al36": [6.36, 3.67, 9.68], "Al37": [7.57, 9.3, 1.2], "Al38": [2.52, 3.76, 8.76], "Al39": [2.58, 9.75, 1.14], "Al40": [0.64, 7.19, 1.79], "Al41": [4.37, 2.76, 3.86], "Al42": [7.81, 6.54, 2.83], "Al43": [3.14, 4.66, 5.68], "Al44": [10.6, 0.41, 8.47], "Al45": [9.1, 2.41, 10.29], "Al46": [8.67, 9.6, 6.28], "Al47": [2.26, 6.15, 7.94], "Al48": [7.73, 6.75, 5.73], "Al49": [2.4, 0.83, 9.16], "Al50": [5.85, 8.85, 4.79], "Al51": [9.99, 1.54, 5.62], "Al52": [9.47, 1.6, 2.7], "Al53": [5.18, 3.38, 6.76], "N54": [8.71, 6.1, 1.23], "N55": [3.77, 8.3, 0.71], "N56": [3.51, 0.99, 1.84], "N57": [4.13, 0.13, 9.01], "N58": [1.88, 8.89, 5.3], "N59": [8.19, 7.98, 7.05], "N60": [5.94, 7.04, 5.39], "N61": [6.19, 1.79, 6.59], "N62": [10.28, 0.98, 10.23], "N63": [6.8, 0.02, 8.61], "N64": [6.06, 4.54, 7.99], "N65": [1.33, 0.89, 7.56], "N66": [0.32, 3.02, 5.7], "N67": [9.24, 0.91, 7.22], "N68": [8.5, 4.9, 6.07], "N69": [7.76, 8.08, 10.09], "N70": [6.0, 5.39, 0.2], "N71": [1.4, 10.07, 10.19], "N72": [8.68, 7.36, 4.2], "N73": [1.93, 4.93, 4.28], "N74": [0.96, 4.72, 8.14], "N75": [0.52, 7.38, 3.55], "N76": [1.17, 9.91, 2.4], "N77": [2.24, 7.64, 8.94], "N78": [10.5, 3.85, 0.26], "N79": [7.4, 9.87, 4.85], "N80": [2.93, 1.44, 4.68], "N81": [0.0, 6.48, 6.11], "N82": [4.41, 6.22, 2.89], "N83": [2.27, 2.5, 10.09], "N84": [6.92, 4.95, 3.31], "N85": [10.84, 8.04, 0.34], "N86": [8.68, 2.14, 4.41], "N87": [3.38, 5.31, 9.24], "N88": [8.44, 2.71, 1.56], "N89": [4.63, 9.35, 6.15], "N90": [3.94, 3.73, 2.26], "N91": [9.92, 4.64, 3.47], "N92": [5.26, 7.59, 8.43], "N93": [9.4, 5.9, 8.72], "N94": [4.79, 4.11, 5.09], "N95": [5.9, 1.79, 3.42], "N96": [3.23, 3.27, 7.09], "N97": [8.01, 3.02, 8.94], "N98": [3.1, 6.41, 6.32], "N99": [10.26, 9.9, 5.0], "N100": [9.12, 10.03, 2.12], "N101": [0.51, 2.34, 2.6], "N102": [4.54, 9.26, 3.49], "N103": [6.39, 0.22, 1.23], "N104": [1.79, 5.93, 1.28], "N105": [6.67, 7.82, 2.07], "N106": [5.6, 2.51, 0.18], "N107": [10.71, 8.84, 7.85], "Ge108": [0.74, 9.64, 6.51]}}, "gap_in_hse06_ev": 3.72, "gap_in_r2scan_ev": 2.96, "levels": [{"charges": "+1/0", "above_valence_edge_in_hse06_ev": 2.89, "below_conduction_edge_in_hse06_ev": 0.83, "above_valence_edge_in_r2scan_ev": 2.16}, {"charges": "0/−1", "above_valence_edge_in_hse06_ev": 2.62, "below_conduction_edge_in_hse06_ev": 1.1, "above_valence_edge_in_r2scan_ev": 2.05}, {"charges": "+1/−1", "above_valence_edge_in_hse06_ev": 2.76, "below_conduction_edge_in_hse06_ev": 0.97, "above_valence_edge_in_r2scan_ev": 2.11}], "vertical_levels": [{"from_charge": "0", "to_charge": "+1", "above_valence_edge_in_hse06_ev": 1.11, "below_conduction_edge_in_hse06_ev": 2.61}, {"from_charge": "0", "to_charge": "−1", "above_valence_edge_in_hse06_ev": 3.79, "below_conduction_edge_in_hse06_ev": -0.07, "notes_on_hse06": ["Here it lies within the conduction band."]}, {"from_charge": "−1", "to_charge": "0", "above_valence_edge_in_hse06_ev": 1.46, "below_conduction_edge_in_hse06_ev": 2.26}], "u_by_charge_in_hse06_ev": {"0": -0.27}, "states_in_hse06": [{"charge": "+1", "unpaired_electrons": 0, "lowest_of_the_charges_tried_at_fermi_levels": "below 2.76 eV", "formation_energy_in_r2scan_ev": 1.77, "correction_included_in_hse06_ev": 0.27, "bonds_of_the_added_Ge": "N at 1.81, N at 1.85, N at 1.86, N at 2.02 Å", "unpaired_electrons_tried_in_either_method": [0], "starts": {"HSE06": 1, "r²SCAN": 8}, "largest_force_ev_per_angstrom": 0.005}, {"charge": "0", "unpaired_electrons": 1, "carriers": "on or beside the defect", "formation_energy_in_r2scan_ev": 3.93, "bonds_of_the_added_Ge": "N at 1.83, N at 1.91, N at 1.93 Å", "atoms_with_most_spin": [{"atom": "Ge108", "spin": 0.46}, {"atom": "N58", "spin": 0.11, "from_the_added_atom_angstrom": 1.8, "bonds": "Ge at 1.83, Al at 1.85, Al at 1.88, Al at 2.05 Å"}, {"atom": "N65", "spin": 0.11, "from_the_added_atom_angstrom": 1.9, "bonds": "Ge at 1.91, Al at 1.92, Al at 1.95, Al at 1.99 Å"}], "unpaired_electrons_tried_in_either_method": [1], "starts": {"HSE06": 1, "r²SCAN": 12}, "largest_force_ev_per_angstrom": 0.006, "relaxed_positions_of_atoms_that_moved_over_0.15_angstrom": {"Al13": [0.53, 9.22, 4.06], "N99": [10.09, 9.97, 4.81], "Ge108": [1.49, 9.41, 7.04]}}, {"charge": "−1", "unpaired_electrons": 0, "carriers": "on or beside the defect", "lowest_of_the_charges_tried_at_fermi_levels": "above 2.76 eV", "formation_energy_in_r2scan_ev": 5.98, "correction_included_in_hse06_ev": 0.09, "bonds_of_the_added_Ge": "N at 1.89, N at 2.01, N at 2.08 Å", "other_minima": [{"uncorrected_energy_over_this_in_hse06_ev": 0.65, "unpaired_electrons": 2, "carriers": "some trapped elsewhere in the film"}], "unpaired_electrons_tried_in_either_method": [0, 2], "starts": {"HSE06": 2, "r²SCAN": 20}, "largest_force_ev_per_angstrom": 0.007, "relaxed_positions_of_atoms_that_moved_over_0.15_angstrom": {"Al5": [3.64, 8.61, 9.22], "Al13": [0.55, 9.23, 4.08], "N77": [2.07, 7.41, 9.16], "N99": [10.09, 9.98, 4.8], "Ge108": [1.74, 9.34, 7.15]}}]}